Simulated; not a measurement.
{"formula": "Ca2YMoO6", "space_group": "P2_1/c", "property": "lattice thermal conductivity", "of": {"temperature_K": 600}, "method": {"name": "the phonons' Boltzmann equation with three-phonon, four-phonon and isotope scattering but none by spins, and wave-like tunnelling between branches, on forces from r²SCAN+U", "program": "The DFT code, phono3py 4.13 and FourPhonon 1.3, with our own scripts for the force constants", "known_error": "Our test against measurement left out runs that failed such a check."}, "notes": ["The crystal is taken as perfectly ordered, and any mixing of its elements on one kind of site, as in a solid solution, would usually lower the conductivity, and greatly if their masses differ widely.", "The forces are those of the ferromagnetic state that was calculated, at 0 K. Heat that the spins carry is left out, and so is their scattering of phonons. That scattering would lower the lattice's part, above all where the spins are disordered. In our test at 300 K, MnF₂, MnO and MnTe, and NiO and Fe₂O₃ with a U, came out at 0.7 to 1.4 times their measured conductivities, but Cr₂O₃ at 3.4 times.", "An element's sites are numbered in the order in which the structure lists them.", "Wavevectors q are in the reciprocal axes of the conventional cell.", "The remaining notes are on the crystal's structure and ground state.", "The gap in r²SCAN+U may be too narrow, but a U on Mo or W can also open a gap in a crystal that is really a metal.", "r²SCAN+U can choose the wrong magnetic order, or give one to a crystal that really has none.", "A U can give moments to a compound with one d electron that really has none, as it does the metal SrVO₃, and VO₂, whose ions really pair."], "caution": "Some of these results are doubtful; see the notes after them.", "values": {"conductivity_W_per_m_K": null}, "structure": {"cell": {"a": 5.547, "b": 5.792, "c": 9.839, "beta": 125.08}, "sites": [["Ca", "4e", 0.2385, 0.0566, 0.7499], ["Y", "2a", 0, 0, 0], ["Mo", "2d", 0.5, 0, 0.5], ["O", "4e", 0.1656, 0.1762, 0.4492], ["O", "4e", 0.2564, 0.7099, 0.4354], ["O", "4e", 0.377, 0.0494, 0.2652]], "relaxed_in": "r²SCAN+U (U = 2.7 eV on Mo)", "starting_structure": "a calculated one from the Alexandria database"}, "ground_state": {"method": "r²SCAN+U", "program": "dft", "energy_above_hull_meV_per_atom": 30, "magnetic_order": "ferromagnetic", "kind_of_order_is_decided_in_this_method": false}, "notes_on_the_results": {"notes": ["Those differ slightly, which adds to the error of any difference between the runs, and can by itself fail a check.", "The conductivity isn't settled, since the fitted force constants miss the cubic forces by 32.0%, where the limit is 25%. That is a failure of the fit, which in a magnet or a metal can come of the electrons changing their state as the atoms move.", "Its phonons' widths are on average 10.1% of their frequencies, where we trust this perturbation theory only up to 8%. Without four-phonon scattering, whose calculated rates are unsure once they are so high, the mean width would be 6.4%. The solution itself came to 1.74 W/(m K), as a mean over directions. That and the figures below may be far off, and count as no values. In our tests, crystals that were too anharmonic mostly came out at 0.4 to 0.9 times their measured conductivities, but CuI at 4 times. The force constants were fitted to the forces in 70 randomly displaced supercells, with Born charges found by perturbation theory with PBEsol+U, on the crystal as relaxed in that, with a U of 4.38 eV on Mo.", "By direction, the solution came to 1.65 W/(m K) along a, 1.68 along b and 1.88 along c, and its principal values are 1.64, 1.68 and 1.92. The lowest lies 12° from a.", "The heat capacity is 3.02 MJ/(m³ K). In displacements as large as classical thermal motion's, the cubic forces are 24% of the harmonic ones. The strongest bonds set that figure, which says little of a loosely held atom. Over all the modes, most of which carry little heat, the phonons' widths are on average 10.1% of their frequencies, and would be 6.4% without four-phonon scattering. Four-phonon collisions make 30% of the scattering of those that carry the heat.", "Half of the heat is carried by phonons below 65 cm⁻¹, and nine tenths below 311, in a spectrum that reaches 765. Half is carried by free paths of over 5.5 nm, in modes that hold 0.42% of the heat capacity. Half is carried by phonons that are faster than 3.3 km/s, and half by those that live longer than 1.5 ps. These medians follow whichever modes still carry the heat, so more scattering can raise them.", "By frequency, in steps of 50 cm⁻¹ from zero, the shares of the heat are 27, 40, 8, 6, 5, 4, 2, 3, 1 and 1%, with 4% above 500. By branch, counted from the lowest at each wavevector, the first 6 carry 18, 23, 24, 1, 1 and 1%, and the other 54 together 31%.", "These are the 8 modes with the largest shares of the heat on this mesh of 315 wavevectors, each with its number of equivalent wavevectors, its frequency, speed and lifetime, and their joint share: branch 3 at q = (0, 1/7, 0), ×2, 60 cm⁻¹, 7.0 km/s, 3.7 ps, 4.5%; branch 3 at q = (0, 0, 1/5), ×2, 59 cm⁻¹, 6.8 km/s, 4.1 ps, 4.2%; branch 3 at q = (0, 1/7, 1/5), ×4, 80 cm⁻¹, 6.4 km/s, 2.4 ps, 3.7%; branch 3 at q = (1/9, 0, −2/9), ×2, 54 cm⁻¹, 6.5 km/s, 3.8 ps, 3.5%; branch 3 at q = (1/9, 0, −1/45), ×2, 53 cm⁻¹, 6.8 km/s, 3.5 ps, 3.3%; branch 2 at q = (0, 0, 1/5), ×2, 36 cm⁻¹, 4.1 km/s, 8.2 ps, 3.1%; branch 1 at q = (0, 0, 1/5), ×2, 30 cm⁻¹, 3.7 km/s, 9.5 ps, 2.8%; branch 2 at q = (0, 1/7, 0), ×2, 33 cm⁻¹, 4.0 km/s, 6.3 ps, 2.4%. The modes nearest Γ also stand for the longer waves that the mesh misses, so their shares, and those of the lowest frequencies, depend on the mesh. The four-phonon rates are sampled at random, so the lifetime and share of a mode that is scattered mostly that way can be far off.", "It would be 27% higher without four-phonon scattering, the same with one isotope of each element, and the same by relaxation times, which treat every collision as resisting the flow. Tunnelling between modes gives 53% of it, or 0.92 W/(m K), which is left out of the shares of the heat above. Our own correction for the longest sound waves, which phono3py's mesh samples poorly, gives 9% of the conductivity. In grains of 100 nm, whose walls scatter every phonon, it is 1.65 W/(m K), or 95% as much. That includes 0.92 W/(m K) of tunnelling, which was calculated again with the walls' scattering added to the modes' widths. Of the heat in those grains, tunnelling aside, half is carried below 78 cm⁻¹ and nine tenths below 350, and the lowest three branches carry 61%. With tunnelling, the conductivity within such a grain is 1.58 W/(m K) along a, 1.60 along b and 1.76 along c. Tunnelling isn't calculated again for the mean values without four-phonon scattering and with one isotope of each element, but is held at 0.92 W/(m K).", "By the fitted force constants, the lowest optical mode at Γ is 93 cm⁻¹, with 53% of its kinetic energy on O (30% on O1 and 21% on O2), 19% on Y, 16% on Ca and 12% on Mo; and the lowest mode of the waves that double the cell, at q = (1/2, 0, 0), is 68 cm⁻¹, with 38% of its kinetic energy on Y, 34% on O (13% on O3 and 11% on O2) and 28% on Ca. A mode can be low because its atoms are heavy, so these shares needn't show which atom is held most loosely.", "At 600 K its phonons are strongly damped. Heat then also shifts their frequencies, which is left out, and can change the value by a third or more.", "A separate calculation of its harmonic spectrum, by frozen waves, found no imaginary mode at its own wavevectors.", "The remaining notes are on the crystal's structure and ground state.", "The magnetic order is undecided, since the lowest states are too close to rank with confidence.", "The gap depends on the order: in r²SCAN+U and on the same k-points, another state, with opposed spins and no net moment, has a gap that is 0.39 eV wider."]}, "run_times": {"this_property": ["Drawing of randomly displaced supercells: 2 s on 4 vCPUs (Intel Xeon).", "r²SCAN+U single point, 72 runs (spin-polarised): from 26 s (60 atoms, 2×2×2 k-mesh) to 3.6 min (100 atoms, 6 k-points) on 16 vCPUs, summing to 98 min.", "r²SCAN+U single point, 2 runs (100 atoms, 6 k-points, spin-polarised): 6.0 to 6.3 min each on 16 vCPUs (AMD EPYC).", "PBEsol+U single point, 4 runs (20 atoms, spin-polarised): from 9 s (24 k-points, light settings) to 21 s (36 k-points) on 4 vCPUs (AMD EPYC), summing to 54 s.", "PBEsol+U single point, 2 runs (20 atoms, spin-polarised): 13 s (150 k-points) and 15 s (192 k-points) on 16 vCPUs (AMD EPYC).", "PBEsol+U search for the lowest filling of the orbitals, 2 runs (20 atoms, 12 k-points, spin-polarised, light settings): 12 s to 2.0 min each on 4 vCPUs (AMD EPYC).", "PBEsol+U relaxation (20 atoms, 72 k-points, spin-polarised, 7 steps): 21 s on 16 vCPUs (AMD EPYC).", "PBEsol+U single point with band energies, 3 runs (20 atoms, 150 k-points, spin-polarised): from 14 s (bands at 20 k-points) to 23 s (bands at 166 k-points) on 16 vCPUs (AMD EPYC), summing to 56 s.", "PBEsol+U DFPT permittivity and Born charges with their ground state (20 atoms, 96 k-points, further k-points of its own for the field's response, spin-polarised): 92 s on 16 vCPUs (AMD EPYC).", "phono3py and FourPhonon, phonon Boltzmann transport with three-phonon scattering and randomly sampled four-phonon processes, after a fit of force constants to given forces (20 atoms, 315 three-phonon q-points): 5.8 min on 16 vCPUs (Intel Xeon).", "Together these used 32 vCPU-hours."]}}